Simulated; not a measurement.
{"formula": "Cu2ZnSiTe2S2", "space_group": "C2", "property": "piezoelectric response", "method": {"name": "r²SCAN, from the Berry phases and stresses of strained cells, the Born charges and the vibrations at Γ, at 0 K", "program": "dft", "known_error": "In our tests of r²SCAN on three crystals like wurtzite, d₃₃ was 2 to 20% from the measured one, and a soft crystal's coefficients, or those whose electrons' and atoms' parts largely cancel, can be much further off."}, "notes": ["The coefficients are the independent ones of one domain, in Voigt's notation, with x along a and y in the plane of a and b. e is for a held strain, and d for a free crystal.", "The values leave out spin–orbit coupling.", "The remaining notes are on the crystal's structure and ground state.", "r²SCAN puts Cu's and Ag's filled d levels too high, so such a compound's gap is typically 0.6 to 1.1 eV too narrow, and can close."], "caution": "Some of these results are doubtful; see the notes after them.", "structure": {"cell": {"a": 12.405, "b": 5.602, "c": 5.575, "beta": 115.35}, "sites": [["Cu", "4c", 0.2496, 0, 0.3062], ["Zn", "2a", 0, 0.4745, 0], ["Si", "2b", 0, 0.0402, 0.5], ["Te", "4c", 0.1335, 0.7689, 0.871], ["S", "4c", 0.1192, 0.245, 0.383]], "relaxed_in": "r²SCAN", "starting_structure": "a calculated one from the Open Quantum Materials Database"}, "values": {"largest_longitudinal_e_C_per_m2": 0.08, "largest_longitudinal_d_pC_per_N": 0.8, "largest_shear_d_pC_per_N": 1.6, "size_of_hydrostatic_d_pC_per_N": 0.8, "largest_longitudinal_g_mV_m_per_N": 8.0, "largest_thickness_coupling_k2_percent": 0.1, "largest_shear_thickness_coupling_k2_percent": 0.1, "largest_clamped_film_e31f_C_per_m2": 0.07, "largest_harvesting_figure_GPa": 0.1, "e_C_per_m2": {"e14": 0.06, "e16": 0.02, "e21": 0.06, "e22": 0.07, "e23": 0.05, "e25": 0.04, "e34": 0.0, "e36": 0.0}, "d_pC_per_N": {"d14": 1.3, "d16": 0.3, "d21": 0.5, "d22": 0.4, "d23": -0.1, "d25": 1.5, "d34": 0.0, "d36": 0.0}, "elastic_constants_GPa": {"C11": 112, "C12": 56.2, "C13": 43.0, "C22": 95.7, "C23": 55.5, "C33": 107, "C44": 43.0, "C55": 30.3, "C66": 45.2, "C15": -13.0, "C25": 2.3, "C35": 10.7, "C46": 2.7}}, "ground_state": {"method": "r²SCAN", "program": "dft", "energy_above_hull_meV_per_atom": 54, "magnetic_order": "none"}, "notes_on_the_results": {"notes": ["The longitudinal e is largest in size along (x, y, z) = (0.51, 0.75, 0.42), at +0.08 C/m². Of that, +0.21 comes from the electrons with the atoms held, and −0.13 from the atoms' shifts, to which the vibration at 365 cm⁻¹ (83% Si, by kinetic energy) gives −0.12.", "A plate's most nearly longitudinal thickness vibration has a coupling k² of up to 0.1%, with the plate's normal along (x, y, z) = (0.48, 0.79, 0.37). Along it, the static permittivity with the cell held is 11.2, and the stiffness against stretching is 122 GPa. A shear thickness vibration's k² is up to 0.1%, with the normal along (x, y, z) = (−0.69, 0.71, 0.16). Its motion is along (x, y, z) = (−0.03, −0.27, 0.96), with an e of 0.05 C/m² in size and a stiffness at zero field of 34.2 GPa. The static permittivity along that normal is 11.1.", "In a film that its substrate holds in the plane, the transverse coefficient e₃₁,f, which is the charge on its faces for a stretch in the plane, is up to 0.07 C/m² in size, with the film's normal along (x, y, z) = (−0.62, 0.49, 0.61). With that normal, e₃₁,f is +0.07 C/m² for a stretch along (x, y, z) = (0.31, −0.56, 0.77), against +0.02 for one across that. Of the +0.07, +0.11 comes from the electrons with the atoms held, and −0.04 from the atoms' shifts. The harvesting figure e₃₁,f²/ε is up to 0.1 GPa, with the normal along (x, y, z) = (−0.63, 0.49, 0.60), where the film's relative permittivity is 11.1.", "In size, the largest longitudinal d is 0.8 pC/N, along (x, y, z) = (0.61, 0.66, 0.44). The largest voltage coefficient g of a plate with electrodes on its faces, which is d over the free crystal's permittivity, both along its normal, is 8.0 mV m/N, along (x, y, z) = (0.63, 0.63, 0.45). The largest shear coefficient of any cut is 1.6 pC/N in size, with the field along b, and the shear in the plane normal to the field. The hydrostatic coefficient, which is the polarisation that an equal pressure on all sides gives, is 0.8 pC/N in size. For a field along the polar axis, in whichever sense gives the larger result, the least of the three principal strain coefficients is −0.6 pC/N. That is no further from zero than its error of 0.8 pC/N, so its sign isn't settled.", "No total e here reaches 0.1 C/m², and two programs' values can differ by 0.02 C/m², so e and the figures that follow from it are rough."]}, "run_times": {"this_property": ["r²SCAN DFPT Γ-point phonons, permittivity and Born charges with their ground state (8 atoms, 128 k-points, further k-points of its own for the field's response): 2.9 min on 4 vCPUs (AMD EPYC 9R45).", "r²SCAN single point with Berry-phase polarisation, 9 runs (8 atoms, 6×6×6 k-mesh): 63 s to 2.1 min each on 4 vCPUs (AMD EPYC), summing to 14 min.", "Together these used 67 vCPU-minutes."]}}